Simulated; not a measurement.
{"formula": "CeB2C2", "space_group": "P4/mbm", "property": "optical response and colour of a metal", "method": {"name": "r²SCAN", "program": "dft", "known_error": "In our tests on 21 metals, its reflectance near 633 nm missed the measured one by 4 percentage points in the median, but by 19 to 28 in copper, TiN and AuAl₂, and in an earlier test by 38 in VN."}, "notes": ["The spectrum is that of independent particles, without local fields or spin–orbit coupling. The free electrons' damping isn't calculated, but taken as 0.1 eV. The transitions between bands are smeared by 0.1 eV, and their lifetimes, which would smooth peaks and dips, are left out.", "A reflectance is a flat surface's at normal incidence, and the colour is that of its mirror reflection in daylight. They and ε are means over polarisations. The film is free-standing and has that mean ε, and the sunlight is AM1.5G. The sphere is far smaller than the wavelength, and a value for a range is a mean over photon energy.", "The lowest plasmon is taken as the first energy at which ε₁ rises through zero with an ε₂ under 2, or under 5 if that zero is sharp. The strongest peak of energy loss can lie far higher. Over 8 eV ε₁ often grazes zero, so the plasmon can be many eV wide, and another zero could have counted. Its energy hasn't been tested against measurement.", "The remaining notes are on the crystal's structure and ground state.", "r²SCAN leaves the 4f electron of trivalent Ce at the Fermi level, which can make an insulator a metal. A partly filled 4f shell has several states in r²SCAN, and a calculation can end in one that is up to 0.1 eV per atom above the lowest.", "r²SCAN can give a metal moments that are too large, or that the real one lacks, and can choose the wrong order."], "caution": "Some of these results are doubtful; see the notes after them.", "values": {"unscreened_plasma_energy_of_free_electrons_eV": 3.26, "polarisation_of_plasmon_and_onset": "across c", "lowest_plasmon_eV": 17.68, "interband_onset_eV": null, "reflectance_percent": {"450 nm": 28, "550 nm": 29, "633 nm": 29, "650 nm": 29}, "permittivity_at_633_nm": {"ε1": 2.8, "ε2": 6.5}, "interband_ε2": {"0.5 eV": 45, "0.75 eV": 17, "1 eV": 12, "1.25 eV": 11, "1.5 eV": 9.7, "2 eV": 6.6, "3 eV": 6.8, "5 eV": 5.6}, "colour_CIELAB": {"L*": 61, "a*": 2, "b*": 2, "C*": 3}, "sunlight_absorbed_by_an_opaque_piece_percent": 57, "daylight_through_a_10_nm_film_percent": 53, "width_of_hyperbolic_range_eV": null, "absorption_of_a_small_sphere_in_water_um2_per_um3": {"400 to 700 nm": 18, "700 to 1350 nm": 14}, "mean_interband_ε2_from_800_to_2500_nm": 16}, "structure": {"cell": {"a": 5.375, "c": 3.84}, "sites": [["Ce", "2a", 0, 0, 0], ["B", "4h", 0.1372, 0.6372, 0.5], ["C", "4h", 0.3385, 0.8385, 0.5]], "relaxed_in": "r²SCAN", "starting_structure": "a measured one from the Crystallography Open Database"}, "ground_state": {"method": "r²SCAN", "program": "dft", "energy_above_hull_meV_per_atom": 0, "magnetic_order": "antiferromagnetic", "kind_of_order_is_decided_in_this_method": false}, "notes_on_the_results": {"notes": ["The free electrons' plasma energy is 3.26 eV (3.6 across c and 2.4 along c). The plasmon is given for light polarised across c, where the crystal conducts best. That polarisation's ε₁ first rises through zero at 1.71 eV, but with an ε₂ of 5.4 that is too damped to count as a plasmon. The lowest zero that is sharp, or has little loss, is the plasmon at 17.68 eV.", "For light polarised across c, the ε₂ of the transitions between bands is already over 1 at 0.3 eV, the lowest energy that is looked at, so no onset is given. A clear window, in which it stays under 1 just above the plasmon, is looked for only where the plasmon lies under 5 eV.", "At 633 nm, depending on the polarisation, it reflects 28% across c and 32% along c, a contrast of 4 points.", "Between 0.5 and 5 eV, a small sphere of it in water absorbs with its most prominent peak at 1.70 eV, where its cross-section for each volume is 22 μm² per μm³ and ε is −0.76 + 5.6i for the polarisation that absorbs most. By 5 eV that cross-section has risen further, to 38. The sphere's plasmon needs ε₁ near −3.5 and a small ε₂.", "From 0.99 eV to 1.33 eV, ε₁ is negative for one polarisation and positive for another, and that is the widest of several such stretches. But to count as hyperbolic it has to be larger in size than ε₂ in both, and no such range is 0.05 eV wide. Within that stretch it comes nearest at 1.16 eV, where ε is −6.8 + 8.9i across c and 2.7 + 17i along c.", "These are the figures of the magnetic order that is given, and can change much with that order. The plasma energy and colour can be far off if the moments are false. Correlation, which makes the electrons of a narrow f band heavier, is left out, so the real plasma energies are probably lower. Its magnetic order, with its orbitals, has less symmetry than the structure, and so adds to any difference between polarisations. Domains, or warmth, would average that part out. r²SCAN misplaces the f levels of Ce, so the transitions from or to them are unreliable.", "The order of its spins splits polarisations that the structure makes alike, so its contrast between polarisations and any hyperbolic range may owe something to that order, and aren't given as values.", "The remaining notes are on the crystal's structure and ground state.", "The magnetic order is undecided, since the lowest states are too close to rank with confidence."]}, "run_times": {"this_property": ["r²SCAN single point with independent-particle optics, with its SCF unconverged, 2 runs (10 atoms, 784 k-points, 61 empty bands, spin-polarised): 3.1 to 5.8 min each on 16 vCPUs (AMD EPYC).", "r²SCAN single point with independent-particle optics (10 atoms, 784 k-points, 61 empty bands, spin-polarised): 21 min on 32 vCPUs (AMD EPYC).", "Together these used 14 vCPU-hours."]}}